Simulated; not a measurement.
{"material": "amorphous Be₀.₉Ba₀.₁O₀.₈₆N₀.₁ on monolayer MoSe₂", "family": "amorphous insulators on monolayer channels", "design": {"channel": "MoSe2", "host": "Be", "guest": "Ba", "share": 0.1, "nitrogen": 0.1}, "what": "one periodic stack of amorphous Be₀.₉Ba₀.₁O₀.₈₆N₀.₁ and monolayer MoSe₂, with two interfaces", "formula": "Ba9Be79Mo12H8N8O80Se24", "method": "A stack is periodic, with one perfect trigonal prismatic sheet of 12 formula units between the two faces of a film of the insulator. The film was melted and quenched alone by the learned potential PET-MAD, with every mass set to 25 u, and four hydrogens on each face, which extra anions balance (two H₂O in an oxide). Restraints kept it within 21 Å, the anions apart, and each hydrogen on an anion near its face. That potential, with D3's dispersion, laid the sheet on the film and set the stack's height. Then r²SCAN+rVV10 relaxed its atoms for up to about eight steps at Γ, and r²SCAN at one other k-point lined up the sheet and the film's middle by the potentials at their atoms. The insulator's edges are medians over 6 cells of the glass alone, which PET-MAD quenched and r²SCAN relaxed. They are from PBE0 with 1/ε∞ of exact exchange, in one snapshot of PET-MAD's zero-point and 300 K vibrations. The sheet is cut from the 2H crystal, as r²SCAN+rVV10 relaxes that. Its edges are the free sheet's in HSE06, each moved as spin–orbit coupling moves r²SCAN's. The code is our DFT code, but for the crystal, the spin–orbit shifts and the glass's ε∞, which are VASP's.", "check_against_measurements": {"summary": "This method failed its check, against 20 barriers for holes by photoemission on MoS₂ and WS₂ of one or more layers. A change of insulator was 1.31 eV off (root mean square), where 0.5 was allowed and predicting no change gives 1.28. The values were 1.0 eV off, and the worst, one each of TiO₂ and ZnO, 2.5 eV. Three changes of channel on silica were 0.95 eV off, against 0.57. Six conduction edges by internal photoemission were from 0.4 eV too low to 1.4 eV too high. These figures are from before hydrogen was tethered to the anions in the melt. The channel's gap, which the barrier for electrons subtracts, is unchecked, as are the density, the permittivity and the bonds.", "properties": {}}, "caveats": ["The barriers rest on the dipoles of the film's faces, which the potential and the assumed amount of hydrogen set, and the standard errors leave that out. The potential feels no long-range field, and nothing keeps a film unpolarised. So a stack's barriers are for the film's middle, between faces whose own can differ by 2 eV. An insulator that is grown on a sheet may meet it quite differently, and its screening of the sheet's gap isn't included.", "A stack has a gap if r²SCAN gives it over 0.3 eV at its one k-point. The others are averaged in, and the mean is unsound if they are the majority.", "By our own rule, a cell is partly crystallised if its cations' strongest Bragg peak is over half a perfect crystal's. Glassy ones have 0.15 to 0.4 of it, and some lie between.", "The hybrid's gaps of these glasses can miss those of real films by about 2 eV either way. Silica's is 9.9 eV against a measured 8.9 (Afanas'ev and Stesmans, 2000).", "The quick quench leaves defects in some films, such as molecules of water, or silicon with under four anions."], "this_stack": {"electron_barrier_ev": 3.254, "hole_barrier_ev": 1.608, "r2scan_gap_at_one_k_point_ev": 1.049}, "mean_of_all_stacks": {"electron_barrier_ev": 3.432, "hole_barrier_ev": 1.429, "percent_with_a_gap": 93.75}, "partly_crystallised": false, "strongest_bragg_peak_of_the_cations": 0.117, "closest_pair_across_without_hydrogen": {"atoms": "Se–O", "angstrom": 2.86}, "hydrogens_on_no_anion": 0, "oxygens_with_two_or_more_hydrogens": 1, "quench_ps": 15.3, "structure_from_learned_potential": {"lattice_angstrom": [[11.46, 0.0, 0.0], [-5.73, 9.924, 0.0], [0.0, 0.0, 25.21]], "sites_fractional": [["Mo", 0.1598, 0.6445, 0.0517], ["Se", 0.8261, 0.3108, 0.9862], ["Se", 0.8274, 0.3115, 0.1174], ["Mo", 0.3259, 0.9765, 0.0517], ["Se", 0.9929, 0.6448, 0.9863], ["Se", 0.9932, 0.6433, 0.1176], ["Mo", 0.1588, 0.1429, 0.0513], ["Se", 0.8271, 0.8109, 0.9863], ["Se", 0.8255, 0.8101, 0.1177], ["Mo", 0.3268, 0.478, 0.0509], ["Se", 0.9927, 0.1428, 0.9857], ["Se", 0.9946, 0.145, 0.1179], ["Mo", 0.4918, 0.8097, 0.0519], ["Se", 0.1585, 0.4772, 0.9858], ["Se", 0.1596, 0.4765, 0.1168], ["Mo", 0.4961, 0.3122, 0.0508], ["Se", 0.1587, 0.9752, 0.9866], ["Se", 0.1597, 0.9778, 0.1175], ["Mo", 0.6597, 0.6438, 0.0515], ["Se", 0.3277, 0.3113, 0.9865], ["Se", 0.3279, 0.3101, 0.1151], ["Mo", 0.8275, 0.9774, 0.0522], ["Se", 0.4935, 0.6448, 0.9853], ["Se", 0.4916, 0.6423, 0.1166], ["Mo", 0.6606, 0.1448, 0.052], ["Se", 0.326, 0.8109, 0.9859], ["Se", 0.3257, 0.8101, 0.1177], ["Mo", 0.8263, 0.4776, 0.0518], ["Se", 0.4932, 0.1429, 0.986], ["Se", 0.4935, 0.1446, 0.1166], ["Mo", 0.9924, 0.8099, 0.0523], ["Se", 0.6616, 0.4788, 0.9851], ["Se", 0.6596, 0.4776, 0.1173], ["Mo", 0.9925, 0.3095, 0.0516], ["Se", 0.6599, 0.977, 0.9869], ["Se", 0.6594, 0.977, 0.1175], ["O", 0.532, 0.2711, 0.4714], ["Ba", 0.953, 0.4836, 0.3019], ["O", 0.8533, 0.8214, 0.351], ["Be", 0.1388, 0.126, 0.4285], ["O", 0.2899, 0.966, 0.8725], ["Be", 0.4525, 0.1173, 0.4562], ["O", 0.4237, 0.1742, 0.6214], ["Be", 0.2439, 0.59, 0.3016], ["Be", 0.9849, 0.9686, 0.4791], ["Be", 0.2598, 0.674, 0.6625], ["O", 0.6627, 0.7958, 0.7902], ["O", 0.9836, 0.675, 0.4794], ["O", 0.7499, 0.5567, 0.3369], ["Be", 0.6403, 0.8409, 0.5893], ["O", 0.8531, 0.8935, 0.5097], ["Be", 0.4115, 0.3475, 0.2624], ["O", 0.3292, 0.2272, 0.3102], ["N", 0.366, 0.6834, 0.7957], ["O", 0.6395, 0.5378, 0.624], ["Be", 0.7714, 0.7739, 0.5501], ["O", 0.6234, 0.9616, 0.4892], ["O", 0.6112, 0.7394, 0.5288], ["Be", 0.5918, 0.5416, 0.3367], ["O", 0.2187, 0.7133, 0.7151], ["Ba", 0.3645, 0.7836, 0.5209], ["O", 0.301, 0.2442, 0.4187], ["O", 0.3515, 0.177, 0.7198], ["Be", 0.2377, 0.0385, 0.6167], ["O", 0.1987, 0.9536, 0.5654], ["Be", 0.3848, 0.126, 0.2811], ["N", 0.6722, 0.352, 0.5654], ["Be", 0.3304, 0.1141, 0.8681], ["Be", 0.1131, 0.4645, 0.4956], ["Be", 0.1784, 0.3627, 0.2589], ["Be", 0.709, 0.8833, 0.4828], ["O", 0.4236, 0.5021, 0.5741], ["Ba", 0.6422, 0.3484, 0.6813], ["Be", 0.1795, 0.8292, 0.6034], ["O", 0.471, 0.2145, 0.8475], ["O", 0.5077, 0.815, 0.6192], ["O", 0.546, 0.3994, 0.7709], ["Be", 0.5615, 0.9821, 0.6141], ["O", 0.5304, 0.0706, 0.4171], ["Be", 0.8573, 0.2226, 0.4799], ["Be", 0.4879, 0.4833, 0.6227], ["Be", 0.6478, 0.0514, 0.4387], ["Ba", 0.2823, 0.3972, 0.8536], ["Be", 0.5543, 0.2777, 0.7995], ["Be", 0.752, 0.2106, 0.747], ["O", 0.7852, 0.6391, 0.543], ["Be", 0.2104, 0.8667, 0.8291], ["O", 0.8112, 0.4117, 0.4532], ["O", 0.0017, 0.2072, 0.7368], ["Ba", 0.1886, 0.8433, 0.395], ["O", 0.3092, 0.8984, 0.7762], ["O", 0.8725, 0.3372, 0.7197], ["O", 0.4654, 0.0819, 0.3169], ["Be", 0.0571, 0.2424, 0.3467], ["Be", 0.9869, 0.9637, 0.3704], ["Be", 0.9353, 0.7533, 0.8382], ["Be", 0.0914, 0.2232, 0.5192], ["Be", 0.4366, 0.6295, 0.3613], ["O", 0.3257, 0.5525, 0.4025], ["O", 0.2665, 0.4978, 0.5027], ["Be", 0.8429, 0.1271, 0.6091], ["O", 0.1552, 0.481, 0.2616], ["O", 0.7374, 0.8886, 0.4228], ["O", 0.4048, 0.3895, 0.6687], ["O", 0.5203, 0.0528, 0.5653], ["Be", 0.5109, 0.5796, 0.5251], ["Be", 0.2134, 0.8606, 0.7211], ["O", 0.7284, 0.9675, 0.3361], ["Be", 0.867, 0.7117, 0.3224], ["Be", 0.5931, 0.9914, 0.7091], ["O", 0.7054, 0.0098, 0.5879], ["Be", 0.1375, 0.224, 0.7516], ["O", 0.7603, 0.8139, 0.6108], ["O", 0.0534, 0.3618, 0.3741], ["O", 0.017, 0.7123, 0.588], ["O", 0.3224, 0.5832, 0.6863], ["Ba", 0.5606, 0.9299, 0.2735], ["Be", 0.0043, 0.3405, 0.7421], ["O", 0.4937, 0.8459, 0.7205], ["O", 0.0523, 0.4872, 0.5507], ["Be", 0.2744, 0.4291, 0.5561], ["Be", 0.7121, 0.684, 0.6523], ["O", 0.5505, 0.0593, 0.6665], ["O", 0.9998, 0.7438, 0.2947], ["Be", 0.3279, 0.4522, 0.6982], ["O", 0.9222, 0.88, 0.8259], ["Be", 0.9455, 0.8404, 0.7048], ["O", 0.9602, 0.5304, 0.6487], ["Be", 0.1701, 0.1451, 0.3072], ["O", 0.1744, 0.6246, 0.3466], ["O", 0.7746, 0.6358, 0.8174], ["O", 0.2189, 0.706, 0.6083], ["Be", 0.0256, 0.354, 0.5802], ["Be", 0.0939, 0.1746, 0.6147], ["O", 0.7677, 0.0244, 0.8503], ["O", 0.1362, 0.1067, 0.7789], ["Be", 0.3521, 0.5015, 0.4541], ["O", 0.4586, 0.2461, 0.2368], ["Be", 0.2166, 0.0257, 0.512], ["Ba", 0.5243, 0.0199, 0.8439], ["N", 0.0889, 0.8935, 0.7332], ["Be", 0.5003, 0.6219, 0.2731], ["O", 0.9412, 0.0791, 0.6241], ["Be", 0.9109, 0.3794, 0.6597], ["Be", 0.816, 0.038, 0.389], ["Be", 0.9626, 0.5377, 0.4626], ["Be", 0.7175, 0.8316, 0.3622], ["Be", 0.8591, 0.9384, 0.6469], ["Be", 0.6143, 0.5311, 0.8084], ["O", 0.6944, 0.2945, 0.3601], ["Be", 0.0651, 0.5935, 0.5936], ["Be", 0.979, 0.2394, 0.4173], ["O", 0.0951, 0.5395, 0.4469], ["Be", 0.7015, 0.8126, 0.7296], ["Be", 0.8716, 0.0665, 0.7268], ["O", 0.6064, 0.6998, 0.6906], ["Be", 0.2466, 0.5899, 0.7471], ["Be", 0.0242, 0.9549, 0.7789], ["Be", 0.6805, 0.3298, 0.4976], ["Be", 0.2073, 0.0585, 0.7385], ["O", 0.2648, 0.9333, 0.6558], ["Be", 0.6635, 0.4094, 0.3587], ["O", 0.1074, 0.233, 0.292], ["O", 0.1914, 0.1344, 0.6386], ["Be", 0.5109, 0.6835, 0.8049], ["O", 0.7362, 0.0721, 0.7335], ["Be", 0.7746, 0.2939, 0.4103], ["Be", 0.7746, 0.7728, 0.8123], ["Be", 0.7838, 0.3019, 0.5704], ["O", 0.1196, 0.1073, 0.498], ["Ba", 0.9683, 0.5893, 0.7597], ["Be", 0.9338, 0.6493, 0.6397], ["N", 0.8027, 0.1689, 0.4211], ["Ba", 0.7599, 0.6646, 0.4384], ["Be", 0.4599, 0.35, 0.4466], ["O", 0.0441, 0.9415, 0.4283], ["Be", 0.3781, 0.2855, 0.3664], ["O", 0.062, 0.7479, 0.8368], ["O", 0.5108, 0.4944, 0.2835], ["O", 0.2979, 0.3647, 0.228], ["O", 0.0144, 0.2795, 0.4828], ["O", 0.7525, 0.2131, 0.5191], ["O", 0.3109, 0.0142, 0.4729], ["Be", 0.6965, 0.5029, 0.574], ["Be", 0.1001, 0.8943, 0.2863], ["Be", 0.5316, 0.1961, 0.576], ["Be", 0.3998, 0.3243, 0.742], ["Be", 0.3625, 0.8013, 0.7559], ["N", 0.0051, 0.1204, 0.39], ["Be", 0.4959, 0.7426, 0.6773], ["Be", 0.3367, 0.2262, 0.6599], ["N", 0.8799, 0.2813, 0.6119], ["O", 0.2795, 0.3581, 0.7491], ["O", 0.1017, 0.9976, 0.3252], ["O", 0.4813, 0.4931, 0.4722], ["O", 0.1129, 0.4684, 0.7652], ["O", 0.6489, 0.2323, 0.7753], ["Be", 0.5601, 0.1468, 0.3623], ["Be", 0.1618, 0.5195, 0.3929], ["O", 0.5289, 0.3983, 0.3783], ["N", 0.1353, 0.3015, 0.5757], ["O", 0.5141, 0.5661, 0.8326], ["O", 0.3997, 0.6556, 0.3037], ["Be", 0.4145, 0.0492, 0.6543], ["Be", 0.6503, 0.0604, 0.5369], ["O", 0.8603, 0.698, 0.6761], ["O", 0.5898, 0.7337, 0.2341], ["O", 0.2309, 0.1631, 0.8851], ["Be", 0.9378, 0.6838, 0.5342], ["N", 0.8582, 0.9205, 0.712], ["O", 0.5883, 0.6696, 0.3605], ["O", 0.2429, 0.9778, 0.2558], ["H", 0.25, 0.9577, 0.2194], ["H", 0.5153, 0.2571, 0.2072], ["H", 0.6569, 0.7221, 0.216], ["H", 0.3395, 0.4373, 0.2029], ["H", 0.8459, 0.0271, 0.8658], ["H", 0.7384, 0.9524, 0.8235], ["H", 0.1421, 0.0853, 0.8856], ["H", 0.3076, 0.6626, 0.8288]]}, "structure_after_r2scan": {"lattice_angstrom": [[11.46, 0.0, 0.0], [-5.73, 9.924, 0.0], [0.0, 0.0, 25.21]], "sites_fractional": [["Mo", 0.1442, 0.6111, 0.0471], ["Se", 0.8105, 0.2772, 0.981], ["Se", 0.8113, 0.2772, 0.113], ["Mo", 0.3102, 0.9436, 0.0468], ["Se", 0.9778, 0.6109, 0.9808], ["Se", 0.9779, 0.6112, 0.1131], ["Mo", 0.1451, 0.1105, 0.0466], ["Se", 0.811, 0.7769, 0.9807], ["Se", 0.8112, 0.7776, 0.1126], ["Mo", 0.3111, 0.4438, 0.0477], ["Se", 0.9786, 0.1105, 0.9805], ["Se", 0.9784, 0.1105, 0.1126], ["Mo", 0.4768, 0.7768, 0.0475], ["Se", 0.1441, 0.4441, 0.9816], ["Se", 0.1433, 0.4433, 0.1131], ["Mo", 0.4796, 0.278, 0.0474], ["Se", 0.1447, 0.9439, 0.9801], ["Se", 0.1442, 0.9441, 0.1128], ["Mo", 0.6442, 0.6103, 0.0469], ["Se", 0.314, 0.2795, 0.9822], ["Se", 0.3117, 0.2756, 0.1128], ["Mo", 0.8113, 0.944, 0.0467], ["Se", 0.4771, 0.6106, 0.9813], ["Se", 0.4772, 0.6097, 0.1131], ["Mo", 0.6444, 0.1102, 0.0472], ["Se", 0.3109, 0.7778, 0.9809], ["Se", 0.3103, 0.7773, 0.1133], ["Mo", 0.8114, 0.4445, 0.0471], ["Se", 0.4776, 0.1103, 0.9815], ["Se", 0.4776, 0.1097, 0.1131], ["Mo", 0.9781, 0.7777, 0.0468], ["Se", 0.6449, 0.4442, 0.9808], ["Se", 0.6451, 0.4446, 0.1133], ["Mo", 0.9772, 0.2764, 0.0468], ["Se", 0.643, 0.9428, 0.9813], ["Se", 0.6448, 0.9439, 0.1131], ["O", 0.5344, 0.2777, 0.4718], ["Ba", 0.9564, 0.4926, 0.2989], ["O", 0.8592, 0.8292, 0.3525], ["Be", 0.1441, 0.1337, 0.4289], ["O", 0.296, 0.9766, 0.874], ["Be", 0.4552, 0.124, 0.4549], ["O", 0.4228, 0.1786, 0.6236], ["Be", 0.2459, 0.5937, 0.2999], ["Be", 0.9895, 0.9774, 0.4801], ["Be", 0.2527, 0.6662, 0.6656], ["O", 0.6622, 0.8004, 0.7934], ["O", 0.9848, 0.6825, 0.4804], ["O", 0.7568, 0.5663, 0.3361], ["Be", 0.6475, 0.8533, 0.5899], ["O", 0.8566, 0.9021, 0.5105], ["Be", 0.4154, 0.354, 0.2606], ["O", 0.3363, 0.2354, 0.3092], ["N", 0.3665, 0.6894, 0.7985], ["O", 0.6335, 0.545, 0.6238], ["Be", 0.7747, 0.7827, 0.5512], ["O", 0.6263, 0.9715, 0.4893], ["O", 0.6144, 0.7492, 0.5305], ["Be", 0.5988, 0.5493, 0.3344], ["O", 0.2182, 0.7144, 0.7181], ["Ba", 0.3728, 0.7964, 0.5238], ["O", 0.3071, 0.2519, 0.4182], ["O", 0.3512, 0.1762, 0.7228], ["Be", 0.2424, 0.0458, 0.6177], ["O", 0.2031, 0.959, 0.5668], ["Be", 0.3931, 0.1363, 0.2791], ["N", 0.6724, 0.3598, 0.5672], ["Be", 0.3463, 0.1276, 0.8695], ["Be", 0.1139, 0.4716, 0.495], ["Be", 0.1821, 0.368, 0.258], ["Be", 0.7131, 0.8935, 0.483], ["O", 0.4206, 0.5144, 0.5747], ["Ba", 0.6401, 0.3599, 0.6838], ["Be", 0.1837, 0.8344, 0.6062], ["O", 0.4951, 0.2189, 0.8556], ["O", 0.5161, 0.8282, 0.6211], ["O", 0.5444, 0.3951, 0.7776], ["Be", 0.5678, 0.9956, 0.615], ["O", 0.5348, 0.0809, 0.4147], ["Be", 0.8593, 0.2309, 0.4806], ["Be", 0.4809, 0.4873, 0.6226], ["Be", 0.6508, 0.0611, 0.4382], ["Ba", 0.2669, 0.4204, 0.8528], ["Be", 0.5681, 0.2822, 0.8053], ["Be", 0.7588, 0.2166, 0.7468], ["O", 0.7878, 0.6476, 0.5448], ["Be", 0.2122, 0.8753, 0.8311], ["O", 0.8142, 0.419, 0.4537], ["O", 0.0065, 0.2164, 0.7396], ["Ba", 0.1761, 0.8311, 0.4011], ["O", 0.3092, 0.9028, 0.7781], ["O", 0.8795, 0.3467, 0.722], ["O", 0.4854, 0.1009, 0.3115], ["Be", 0.0603, 0.2491, 0.3472], ["Be", 0.9925, 0.9718, 0.3716], ["Be", 0.9388, 0.7633, 0.8402], ["Be", 0.0938, 0.2306, 0.5199], ["Be", 0.44, 0.6331, 0.3599], ["O", 0.3298, 0.5589, 0.4017], ["O", 0.2655, 0.5024, 0.5022], ["Be", 0.8452, 0.1356, 0.6116], ["O", 0.1581, 0.486, 0.259], ["O", 0.7381, 0.8929, 0.4233], ["O", 0.3992, 0.3913, 0.6677], ["O", 0.5244, 0.0619, 0.5666], ["Be", 0.5113, 0.5894, 0.5264], ["Be", 0.2129, 0.8597, 0.7223], ["O", 0.734, 0.9742, 0.3362], ["Be", 0.8743, 0.7211, 0.3232], ["Be", 0.5959, 0.0011, 0.7105], ["O", 0.7113, 0.0205, 0.5874], ["Be", 0.1386, 0.2242, 0.7542], ["O", 0.766, 0.8244, 0.6128], ["O", 0.0554, 0.368, 0.3743], ["O", 0.0198, 0.7181, 0.5894], ["O", 0.3017, 0.5678, 0.6914], ["Ba", 0.56, 0.9293, 0.2761], ["Be", 0.0085, 0.3489, 0.7463], ["O", 0.4952, 0.8554, 0.7226], ["O", 0.0523, 0.4939, 0.5506], ["Be", 0.272, 0.4366, 0.5566], ["Be", 0.711, 0.6898, 0.6524], ["O", 0.5552, 0.0701, 0.668], ["O", 0.0083, 0.7528, 0.2964], ["Be", 0.3249, 0.4478, 0.7015], ["O", 0.9189, 0.8834, 0.8265], ["Be", 0.944, 0.834, 0.7044], ["O", 0.9667, 0.538, 0.6511], ["Be", 0.1769, 0.153, 0.3081], ["O", 0.1775, 0.6289, 0.345], ["O", 0.7715, 0.6375, 0.8214], ["O", 0.2218, 0.7086, 0.6109], ["Be", 0.0251, 0.3606, 0.5806], ["Be", 0.0949, 0.1816, 0.6178], ["O", 0.7869, 0.0419, 0.8502], ["O", 0.1274, 0.0991, 0.7769], ["Be", 0.3541, 0.5087, 0.4542], ["O", 0.4587, 0.2518, 0.2312], ["Be", 0.2212, 0.0309, 0.5128], ["Ba", 0.528, 0.016, 0.8435], ["N", 0.0849, 0.8857, 0.7324], ["Be", 0.5023, 0.6255, 0.2701], ["O", 0.9417, 0.0889, 0.6314], ["Be", 0.9147, 0.3869, 0.6615], ["Be", 0.8208, 0.0451, 0.3896], ["Be", 0.9637, 0.5443, 0.4632], ["Be", 0.7228, 0.8393, 0.3624], ["Be", 0.8653, 0.9446, 0.6507], ["Be", 0.6108, 0.5306, 0.8136], ["O", 0.7055, 0.3067, 0.3593], ["Be", 0.0688, 0.5991, 0.5946], ["Be", 0.9814, 0.2459, 0.4178], ["O", 0.0977, 0.5496, 0.4462], ["Be", 0.7075, 0.8185, 0.7336], ["Be", 0.8794, 0.0754, 0.7266], ["O", 0.6118, 0.713, 0.6926], ["Be", 0.2439, 0.5901, 0.7503], ["Be", 0.0038, 0.9525, 0.7728], ["Be", 0.6827, 0.3337, 0.4987], ["Be", 0.202, 0.0526, 0.7387], ["O", 0.2688, 0.9372, 0.6578], ["Be", 0.6716, 0.4195, 0.3586], ["O", 0.1147, 0.2413, 0.293], ["O", 0.1896, 0.1358, 0.6414], ["Be", 0.5107, 0.6879, 0.8073], ["O", 0.7424, 0.078, 0.7317], ["Be", 0.782, 0.3036, 0.4101], ["Be", 0.771, 0.774, 0.8166], ["Be", 0.7851, 0.3106, 0.5717], ["O", 0.1248, 0.1161, 0.499], ["Ba", 0.9688, 0.5953, 0.763], ["Be", 0.9356, 0.6526, 0.6408], ["N", 0.8062, 0.176, 0.4216], ["Ba", 0.7558, 0.6684, 0.4392], ["Be", 0.4602, 0.3548, 0.4484], ["O", 0.0497, 0.9502, 0.4296], ["Be", 0.3854, 0.2946, 0.3657], ["O", 0.0647, 0.7563, 0.8408], ["O", 0.5185, 0.501, 0.2806], ["O", 0.301, 0.3702, 0.2257], ["O", 0.0161, 0.2875, 0.4834], ["O", 0.7536, 0.2236, 0.5194], ["O", 0.3157, 0.0184, 0.4737], ["Be", 0.6955, 0.5109, 0.5751], ["Be", 0.1095, 0.9037, 0.2886], ["Be", 0.5325, 0.2032, 0.5781], ["Be", 0.3952, 0.3122, 0.7532], ["Be", 0.3613, 0.8049, 0.7572], ["N", 0.0083, 0.1272, 0.391], ["Be", 0.5143, 0.7682, 0.6782], ["Be", 0.3355, 0.2309, 0.6629], ["N", 0.8807, 0.2889, 0.6132], ["O", 0.2824, 0.3556, 0.7538], ["O", 0.1086, 0.0065, 0.3267], ["O", 0.483, 0.5001, 0.4736], ["O", 0.1134, 0.4719, 0.7749], ["O", 0.6542, 0.2331, 0.7766], ["Be", 0.5718, 0.1591, 0.3598], ["Be", 0.1631, 0.5246, 0.392], ["O", 0.5357, 0.4078, 0.3768], ["N", 0.134, 0.3064, 0.5773], ["O", 0.5091, 0.5679, 0.8346], ["O", 0.4017, 0.6563, 0.302], ["Be", 0.4163, 0.0562, 0.6578], ["Be", 0.6543, 0.071, 0.5369], ["O", 0.8532, 0.6937, 0.6764], ["O", 0.584, 0.7346, 0.2285], ["O", 0.2464, 0.1833, 0.8758], ["Be", 0.9398, 0.6915, 0.5356], ["N", 0.8672, 0.9242, 0.717], ["O", 0.593, 0.6765, 0.3583], ["O", 0.25, 0.9883, 0.2564], ["H", 0.2563, 0.9639, 0.2205], ["H", 0.548, 0.2832, 0.2183], ["H", 0.656, 0.7271, 0.2124], ["H", 0.3433, 0.4462, 0.2021], ["H", 0.863, 0.0384, 0.8648], ["H", 0.7518, 0.9674, 0.8245], ["H", 0.1581, 0.1072, 0.8686], ["H", 0.3099, 0.6777, 0.8315]]}, "definitions": "The barrier for holes is the channel's valence edge less the insulator's, and that for electrons is the insulator's conduction edge less the channel's. By our own rule, the glass's valence edge passes over one filled level for every 20 anions, which in oxides usually puts it 0.2 to 0.7 eV under the highest, and with nitrogen can put it further. Its conduction edge passes over up to as many empty levels that are spread over fewer than ten atoms.", "run_times": ["r²SCAN and HSE06 on the channel in our DFT code, 2 runs (3 to 12 atoms): 10 to 58 s each on 16 vCPUs (AMD EPYC).", "melt, quench and vibrations of the glass with PET-MAD, 6 runs (143 atoms): 3,518 to 4,256 s each on 4 vCPUs (AMD EPYC).", "r²SCAN relaxation of the glass in our DFT code, 6 runs (143 atoms): 93 to 557 s each on 16 vCPUs (AMD EPYC, Intel Xeon).", "levels of the glass in our DFT code, once with HSE06 and twice with dielectric-dependent PBE0, 6 runs (143 atoms): 152 to 284 s each on 16 vCPUs (AMD EPYC, Intel Xeon).", "melt and quench of the film with PET-MAD, 16 runs (184 atoms): 2,862 to 7,077 s each on 4 vCPUs (AMD EPYC).", "relaxation of the sheet on the film with PET-MAD and D3, 16 runs (220 atoms): 398 to 995 s each on 4 vCPUs (AMD EPYC, Intel Xeon).", "r²SCAN+rVV10 relaxation of the stack in our DFT code, 16 runs (220 atoms): 69 to 180 s each on 16 vCPUs (AMD EPYC, Intel Xeon)."]}